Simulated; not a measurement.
{"material": "Si₀.₃₁₂₅Ge₀.₆₈₇₅/Si₀.₆₅₆₂₅Ge₀.₃₄₃₇₅ on Si(001)", "family": "junctions of silicon, germanium and tin", "design": {"substrate": "Si", "face": "001", "first": "Si0.3125Ge0.6875", "second": "Si0.65625Ge0.34375"}, "junction": "Si₀.₃₁₂₅Ge₀.₆₈₇₅/Si₀.₆₅₆₂₅Ge₀.₃₄₃₇₅ on Si(001)", "substrate": "Si", "face": "001", "method": "VASP. Each layer is strained to the substrate's lattice and relaxed in r²SCAN+rVV10. Its band edges are HSE06's, plus the shift that spin–orbit coupling gives the valence edge in r²SCAN. A superlattice of the two, relaxed in r²SCAN, lines them up. An alloy's conduction edge is the centre of its lowest unfolded valley. Its valence edge comes from the centre of its cell's three top levels, split again by the standard three-band formula, with its parents' calculated splitting under this strain and the cell's own strength of spin–orbit coupling.", "check_against_measurements": {"summary": "Against 19 measured junctions on (001), the barrier for holes missed by 0.10 eV on average, which passed narrowly. Most were measured by only one laboratory each, 17 have pure silicon as one side, and only three differ in tin, by up to 10%. The four barriers for electrons all join silicon to alloys with at most 35% germanium, so those in germanium-rich or tin alloys are unchecked, as are junctions of germanium with its tin alloys, the (110) face and the gaps.", "properties": {"barrier for holes": {"bar": "met", "least_change_taken_as_resolved": "0.2 eV"}, "barrier for electrons": {"bar": "missed, with only four measured junctions against the six needed, though those were 0.05 eV off on average", "least_change_taken_as_resolved": "0.2 eV"}}}, "limits": "The atoms are at rest and the interfaces abrupt. Each layer is taken as coherent and uniform, whether or not it could be grown so. This method's gaps are mostly too small, by up to about 0.3 eV in cubic III–V compounds, 0.5 in cubic II–VI ones and 0.9 in ZnO, so it can close a narrow gap that is really open. Against the centre of the top levels in cells of 256 atoms, in r²SCAN without spin–orbit coupling, an alloy's valence edge was mostly within 0.04 eV, but up to 0.12 too low in alloys of very unlike anions, whose highest, partly localised level lay up to 0.18 above it. The small cell also mixes the valleys, so the conduction edge can lie 0.3 eV above the cell's lowest level, and is then uncertain by about 0.1.", "definition": "A barrier is the step in energy that a carrier meets in passing from the first layer into the second, as the mean of the superlattice's two interfaces. For electrons it is the second layer's conduction edge less the first's, and for holes the first layer's valence edge less the second's.", "barriers_eV": {"HSE06": {"electrons": -0.132, "holes": 0.329}, "HSE06 with spin–orbit coupling": {"electrons": -0.132, "holes": 0.356}}, "alignment_as_calculated": "of type II, with electrons in the second layer and holes in the first, whose edges lie 0.52 eV apart, though its smaller barrier is near enough to zero for the method's error to change the type", "first_layer": {"material": "Si0.3125Ge0.6875", "cell": "one special quasirandom structure of 32 atoms", "unstrained_a_by_Vegards_law_A": 5.582, "mean_strain_in_plane_percent": -2.69, "strain_along_growth_axis_percent": 1.75, "mean_tensile_stress_in_plane_GPa": -4.4, "mean_bond_lengths_A": {"Ge–Ge": 2.413, "Si–Ge": 2.374, "Si–Si": 2.338}, "band_gap_eV": {"HSE06": 0.724, "HSE06 with spin–orbit coupling": 0.651}, "HSE06_valleys_above_conduction_edge_eV": {"Δ": [0.0, 0.0, 0.39], "X": [0.15, 0.15, 0.49], "L": [0.43, 0.44, 0.44, 0.44], "Γ": [1.39]}, "splitting_of_top_two_valence_bands_from_its_parents_under_this_strain_eV": 0.117, "small_cells_own_highest_level_above_the_valence_edge_eV": 0.0, "structure_before_relaxing": {"cell_A": [[7.682, 0.0, 0.0], [0.0, 7.682, 0.0], [0.0, 0.0, 11.454]], "symbols": ["Si", "Si", "Ge", "Ge", "Si", "Ge", "Si", "Si", "Si", "Ge", "Ge", "Ge", "Ge", "Ge", "Si", "Ge", "Ge", "Ge", "Ge", "Si", "Ge", "Ge", "Ge", "Ge", "Ge", "Ge", "Ge", "Ge", "Ge", "Ge", "Si", "Si"], "positions_A": [[0.0, 0.0, 0.716], [1.92, 0.0, 2.148], [1.92, 1.92, 3.579], [0.0, 1.92, 5.011], [0.0, 0.0, 6.443], [1.92, 0.0, 7.874], [1.92, 1.92, 9.306], [0.0, 1.92, 10.738], [0.0, 3.841, 0.716], [1.92, 3.841, 2.148], [1.92, 5.762, 3.579], [0.0, 5.762, 5.011], [0.0, 3.841, 6.443], [1.92, 3.841, 7.874], [1.92, 5.762, 9.306], [0.0, 5.762, 10.738], [3.841, 0.0, 0.716], [5.762, 0.0, 2.148], [5.762, 1.92, 3.579], [3.841, 1.92, 5.011], [3.841, 0.0, 6.443], [5.762, 0.0, 7.874], [5.762, 1.92, 9.306], [3.841, 1.92, 10.738], [3.841, 3.841, 0.716], [5.762, 3.841, 2.148], [5.762, 5.762, 3.579], [3.841, 5.762, 5.011], [3.841, 3.841, 6.443], [5.762, 3.841, 7.874], [5.762, 5.762, 9.306], [3.841, 5.762, 10.738]]}, "structure_after_relaxing": {"cell_A": [[7.682, 0.0, 0.0], [0.0, 7.682, 0.0], [0.0, 0.0, 11.359]], "symbols": ["Si", "Si", "Ge", "Ge", "Si", "Ge", "Si", "Si", "Si", "Ge", "Ge", "Ge", "Ge", "Ge", "Si", "Ge", "Ge", "Ge", "Ge", "Si", "Ge", "Ge", "Ge", "Ge", "Ge", "Ge", "Ge", "Ge", "Ge", "Ge", "Si", "Si"], "positions_A": [[0.028, 0.023, 0.7], [1.899, 0.002, 2.099], [1.939, 1.891, 3.539], [0.004, 1.891, 4.998], [0.005, -0.007, 6.413], [1.894, 0.003, 7.843], [1.886, 1.915, 9.255], [0.03, 1.915, 10.676], [0.006, 3.817, 0.677], [1.895, 3.84, 2.102], [1.905, 5.791, 3.514], [0.01, 5.792, 4.992], [0.007, 3.849, 6.408], [1.92, 3.838, 7.867], [1.936, 5.767, 9.25], [0.004, 5.765, 10.655], [3.811, -0.029, 0.696], [5.784, 0.005, 2.093], [5.742, 1.917, 3.561], [3.835, 1.916, 4.964], [3.835, 0.026, 6.39], [5.787, -0.023, 7.817], [5.8, 1.912, 9.261], [3.813, 1.912, 10.627], [3.839, 3.872, 0.669], [5.79, 3.835, 2.096], [5.777, 5.764, 3.538], [3.832, 5.764, 4.958], [3.83, 3.813, 6.386], [5.759, 3.864, 7.843], [5.745, 5.772, 9.254], [3.837, 5.773, 10.607]]}}, "second_layer": {"material": "Si0.65625Ge0.34375", "cell": "one special quasirandom structure of 32 atoms", "unstrained_a_by_Vegards_law_A": 5.507, "mean_strain_in_plane_percent": -1.36, "strain_along_growth_axis_percent": 0.82, "mean_tensile_stress_in_plane_GPa": -2.2, "mean_bond_lengths_A": {"Ge–Ge": 2.421, "Si–Ge": 2.379, "Si–Si": 2.346}, "band_gap_eV": {"HSE06": 0.922, "HSE06 with spin–orbit coupling": 0.875}, "HSE06_valleys_above_conduction_edge_eV": {"Δ": [0.0, 0.0, 0.18], "X": [0.13, 0.13, 0.27], "L": [0.77, 0.76, 0.75, 0.77], "Γ": [2.11]}, "splitting_of_top_two_valence_bands_from_its_parents_under_this_strain_eV": 0.068, "small_cells_own_highest_level_above_the_valence_edge_eV": -0.002, "structure_before_relaxing": {"cell_A": [[7.682, 0.0, 0.0], [0.0, 7.682, 0.0], [0.0, 0.0, 11.157]], "symbols": ["Si", "Si", "Si", "Ge", "Si", "Si", "Si", "Si", "Ge", "Ge", "Ge", "Si", "Ge", "Si", "Si", "Si", "Si", "Ge", "Ge", "Si", "Si", "Si", "Si", "Ge", "Ge", "Si", "Ge", "Si", "Si", "Si", "Ge", "Si"], "positions_A": [[0.0, 0.0, 0.697], [1.92, 0.0, 2.092], [1.92, 1.92, 3.487], [0.0, 1.92, 4.881], [0.0, 0.0, 6.276], [1.92, 0.0, 7.67], [1.92, 1.92, 9.065], [0.0, 1.92, 10.46], [0.0, 3.841, 0.697], [1.92, 3.841, 2.092], [1.92, 5.762, 3.487], [0.0, 5.762, 4.881], [0.0, 3.841, 6.276], [1.92, 3.841, 7.67], [1.92, 5.762, 9.065], [0.0, 5.762, 10.46], [3.841, 0.0, 0.697], [5.762, 0.0, 2.092], [5.762, 1.92, 3.487], [3.841, 1.92, 4.881], [3.841, 0.0, 6.276], [5.762, 0.0, 7.67], [5.762, 1.92, 9.065], [3.841, 1.92, 10.46], [3.841, 3.841, 0.697], [5.762, 3.841, 2.092], [5.762, 5.762, 3.487], [3.841, 5.762, 4.881], [3.841, 3.841, 6.276], [5.762, 3.841, 7.67], [5.762, 5.762, 9.065], [3.841, 5.762, 10.46]]}, "structure_after_relaxing": {"cell_A": [[7.682, 0.0, 0.0], [0.0, 7.682, 0.0], [0.0, 0.0, 11.105]], "symbols": ["Si", "Si", "Si", "Ge", "Si", "Si", "Si", "Si", "Ge", "Ge", "Ge", "Si", "Ge", "Si", "Si", "Si", "Si", "Ge", "Ge", "Si", "Si", "Si", "Si", "Ge", "Ge", "Si", "Ge", "Si", "Si", "Si", "Ge", "Si"], "positions_A": [[0.033, 0.007, 0.662], [1.925, 0.021, 2.061], [1.949, 1.885, 3.474], [0.029, 1.89, 4.866], [0.002, -0.021, 6.277], [1.921, -0.007, 7.635], [1.9, 1.914, 8.992], [0.001, 1.896, 10.369], [-0.017, 3.835, 0.662], [1.92, 3.821, 2.112], [1.921, 5.802, 3.504], [0.0, 5.789, 4.894], [0.01, 3.862, 6.278], [1.944, 3.847, 7.666], [1.927, 5.768, 9.018], [0.028, 5.786, 10.396], [3.809, -0.02, 0.678], [5.759, -0.009, 2.031], [5.731, 1.934, 3.473], [3.812, 1.915, 4.888], [3.837, 0.006, 6.261], [5.761, 0.019, 7.609], [5.782, 1.905, 8.991], [3.841, 1.891, 10.373], [3.859, 3.864, 0.68], [5.763, 3.849, 2.083], [5.761, 5.748, 3.503], [3.841, 5.765, 4.915], [3.829, 3.833, 6.262], [5.737, 3.82, 7.64], [5.755, 5.775, 9.019], [3.813, 5.79, 10.401]]}}, "superlattice_before_relaxing": {"cell_A": [[7.682, 0.0, 0.0], [0.0, 7.682, 0.0], [0.0, 0.0, 33.696]], "symbols": ["Si", "Si", "Ge", "Ge", "Si", "Ge", "Si", "Si", "Si", "Ge", "Ge", "Ge", "Ge", "Ge", "Si", "Ge", "Ge", "Ge", "Ge", "Si", "Ge", "Ge", "Ge", "Ge", "Ge", "Ge", "Ge", "Ge", "Ge", "Ge", "Si", "Si", "Si", "Si", "Ge", "Ge", "Si", "Ge", "Ge", "Ge", "Ge", "Ge", "Ge", "Si", "Ge", "Ge", "Ge", "Ge", "Si", "Si", "Si", "Ge", "Si", "Si", "Si", "Si", "Ge", "Ge", "Ge", "Si", "Ge", "Si", "Si", "Si", "Si", "Ge", "Ge", "Si", "Si", "Si", "Si", "Ge", "Ge", "Si", "Ge", "Si", "Si", "Si", "Ge", "Si", "Si", "Si", "Si", "Ge", "Ge", "Ge", "Ge", "Si", "Si", "Ge", "Ge", "Si", "Ge", "Si", "Ge", "Si"], "positions_A": [[0.028, 0.023, 0.7], [1.899, 0.002, 2.099], [1.939, 1.891, 3.539], [0.004, 1.891, 4.998], [0.005, 7.675, 6.413], [1.894, 0.003, 7.843], [1.886, 1.915, 9.255], [0.03, 1.915, 10.676], [0.006, 3.817, 0.677], [1.895, 3.84, 2.102], [1.905, 5.791, 3.514], [0.01, 5.792, 4.992], [0.007, 3.849, 6.408], [1.92, 3.838, 7.867], [1.936, 5.767, 9.25], [0.004, 5.765, 10.655], [3.811, 7.653, 0.696], [5.784, 0.005, 2.093], [5.742, 1.917, 3.561], [3.835, 1.916, 4.964], [3.835, 0.026, 6.39], [5.787, 7.659, 7.817], [5.8, 1.912, 9.261], [3.813, 1.912, 10.627], [3.839, 3.872, 0.669], [5.79, 3.835, 2.096], [5.777, 5.764, 3.538], [3.832, 5.764, 4.958], [3.83, 3.813, 6.386], [5.759, 3.864, 7.843], [5.745, 5.772, 9.254], [3.837, 5.773, 10.607], [0.028, 0.023, 12.059], [1.899, 0.002, 13.458], [1.939, 1.891, 14.898], [0.004, 1.891, 16.357], [0.006, 3.817, 12.036], [1.895, 3.84, 13.461], [1.905, 5.791, 14.873], [0.01, 5.792, 16.351], [3.811, 7.653, 12.055], [5.784, 0.005, 13.452], [5.742, 1.917, 14.921], [3.835, 1.916, 16.323], [3.839, 3.872, 12.029], [5.79, 3.835, 13.455], [5.777, 5.764, 14.897], [3.832, 5.764, 16.317], [0.033, 0.007, 17.7], [1.925, 0.021, 19.1], [1.949, 1.885, 20.513], [0.029, 1.89, 21.905], [0.002, 7.661, 23.316], [1.921, 7.675, 24.673], [1.9, 1.914, 26.03], [0.001, 1.896, 27.408], [7.665, 3.835, 17.701], [1.92, 3.821, 19.151], [1.921, 5.802, 20.543], [0.0, 5.789, 21.933], [0.01, 3.862, 23.317], [1.944, 3.847, 24.705], [1.927, 5.768, 26.057], [0.028, 5.786, 27.435], [3.809, 7.662, 17.717], [5.759, 7.673, 19.07], [5.731, 1.934, 20.512], [3.812, 1.915, 21.926], [3.837, 0.006, 23.3], [5.761, 0.019, 24.648], [5.782, 1.905, 26.03], [3.841, 1.891, 27.412], [3.859, 3.864, 17.719], [5.763, 3.849, 19.122], [5.761, 5.748, 20.542], [3.841, 5.765, 21.954], [3.829, 3.833, 23.301], [5.737, 3.82, 24.679], [5.755, 5.775, 26.058], [3.813, 5.79, 27.44], [0.033, 0.007, 28.805], [1.925, 0.021, 30.205], [1.949, 1.885, 31.618], [0.029, 1.89, 33.01], [7.665, 3.835, 28.806], [1.92, 3.821, 30.256], [1.921, 5.802, 31.648], [0.0, 5.789, 33.038], [3.809, 7.662, 28.822], [5.759, 7.673, 30.175], [5.731, 1.934, 31.616], [3.812, 1.915, 33.031], [3.859, 3.864, 28.823], [5.763, 3.849, 30.227], [5.761, 5.748, 31.647], [3.841, 5.765, 33.058]]}, "superlattice_after_relaxing": {"cell_A": [[7.682, 0.0, 0.0], [0.0, 7.682, 0.0], [0.0, 0.0, 33.696]], "symbols": ["Si", "Si", "Ge", "Ge", "Si", "Ge", "Si", "Si", "Si", "Ge", "Ge", "Ge", "Ge", "Ge", "Si", "Ge", "Ge", "Ge", "Ge", "Si", "Ge", "Ge", "Ge", "Ge", "Ge", "Ge", "Ge", "Ge", "Ge", "Ge", "Si", "Si", "Si", "Si", "Ge", "Ge", "Si", "Ge", "Ge", "Ge", "Ge", "Ge", "Ge", "Si", "Ge", "Ge", "Ge", "Ge", "Si", "Si", "Si", "Ge", "Si", "Si", "Si", "Si", "Ge", "Ge", "Ge", "Si", "Ge", "Si", "Si", "Si", "Si", "Ge", "Ge", "Si", "Si", "Si", "Si", "Ge", "Ge", "Si", "Ge", "Si", "Si", "Si", "Ge", "Si", "Si", "Si", "Si", "Ge", "Ge", "Ge", "Ge", "Si", "Si", "Ge", "Ge", "Si", "Ge", "Si", "Ge", "Si"], "positions_A": [[0.021, -0.011, 0.733], [1.906, 0.006, 2.105], [1.934, 1.888, 3.55], [0.004, 1.89, 5.01], [0.005, 7.671, 6.416], [1.892, 0.002, 7.846], [1.884, 1.916, 9.256], [0.031, 1.917, 10.675], [0.01, 3.849, 0.695], [1.898, 3.834, 2.114], [1.916, 5.792, 3.516], [0.009, 5.792, 4.986], [0.009, 3.852, 6.411], [1.919, 3.838, 7.871], [1.936, 5.765, 9.25], [0.004, 5.763, 10.653], [3.816, 7.687, 0.691], [5.775, 0.008, 2.111], [5.745, 1.92, 3.574], [3.834, 1.916, 4.97], [3.836, 0.027, 6.397], [5.788, 7.658, 7.821], [5.803, 1.912, 9.262], [3.813, 1.912, 10.624], [3.831, 3.834, 0.664], [5.783, 3.831, 2.098], [5.763, 5.76, 3.543], [3.83, 5.762, 4.972], [3.829, 3.81, 6.393], [5.76, 3.864, 7.845], [5.746, 5.77, 9.254], [3.837, 5.772, 10.601], [0.031, 0.023, 12.049], [1.896, -0.0, 13.449], [1.944, 1.893, 14.881], [0.006, 1.891, 16.328], [0.003, 3.816, 12.036], [1.898, 3.842, 13.451], [1.9, 5.79, 14.866], [0.01, 5.795, 16.355], [3.808, 7.649, 12.046], [5.787, 0.004, 13.433], [5.737, 1.906, 14.907], [3.834, 1.895, 16.314], [3.842, 3.875, 12.022], [5.788, 3.837, 13.457], [5.782, 5.775, 14.891], [3.831, 5.792, 16.302], [0.03, 0.011, 17.767], [1.942, 0.026, 19.118], [1.957, 1.886, 20.534], [0.03, 1.89, 21.916], [0.003, 7.658, 23.319], [1.92, 7.674, 24.676], [1.901, 1.914, 26.027], [0.001, 1.897, 27.393], [7.667, 3.835, 17.76], [1.936, 3.82, 19.172], [1.936, 5.804, 20.555], [-0.001, 5.79, 21.929], [0.011, 3.866, 23.32], [1.944, 3.848, 24.707], [1.928, 5.768, 26.055], [0.028, 5.784, 27.421], [3.812, 7.705, 17.705], [5.743, 7.685, 19.093], [5.725, 1.937, 20.538], [3.812, 1.916, 21.95], [3.838, 0.006, 23.313], [5.762, 0.019, 24.65], [5.782, 1.906, 26.025], [3.841, 1.89, 27.409], [3.858, 3.82, 17.709], [5.747, 3.842, 19.139], [5.747, 5.748, 20.55], [3.842, 5.766, 21.975], [3.829, 3.835, 23.314], [5.738, 3.822, 24.681], [5.754, 5.776, 26.055], [3.813, 5.79, 27.436], [0.033, 0.007, 28.78], [1.91, 0.02, 30.189], [1.934, 1.885, 31.596], [0.028, 1.907, 33.016], [7.663, 3.834, 28.785], [1.912, 3.82, 30.236], [1.901, 5.799, 31.626], [0.006, 5.772, 33.064], [3.809, 7.66, 28.821], [5.772, 7.671, 30.157], [5.746, 1.931, 31.593], [3.815, 1.909, 32.969], [3.862, 3.865, 28.819], [5.773, 3.851, 30.214], [5.782, 5.751, 31.634], [3.837, 5.771, 32.992]]}, "run_times": ["r²SCAN+rVV10 relaxation of a strained layer in VASP, 2 runs (32 atoms): 1,036 to 1,117 s each on 16 vCPUs (AMD EPYC).", "r²SCAN and HSE06 levels of a strained layer in VASP, 2 runs (32 atoms): 1,057 to 1,889 s each on 16 vCPUs (AMD EPYC, Intel Xeon).", "r²SCAN levels of a strained layer, without and with spin–orbit coupling, in VASP, 2 runs (32 atoms): 632 to 859 s each on 16 vCPUs (AMD EPYC, Intel Xeon).", "r²SCAN relaxation of the superlattice in VASP (96 atoms): 756 s on 60 vCPUs (AMD EPYC)."]}